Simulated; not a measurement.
{"material": "Lu₅Si₃ on AlGaN₂(000-1)", "family": "contacts to nitride semiconductors", "design": {"semiconductor": "AlGaN2", "face": "(000-1)", "contact": "Lu5Si3"}, "name": "Lu₅Si₃ on AlGaN₂(000-1)", "semiconductor": "AlGaN2", "semiconductor_face": "(000-1)", "contact": "Lu5Si3", "contact_structure": "relaxed from COD 7222809", "contact_space_group": "P6_3/mcm", "spin": "none, so any magnetic order is left out", "terminating_element": null, "segregated_element": null, "method": "Periodic cells of alternating semiconductor and contact, each with two interfaces and its own orientation of the contact, which takes the strain. The learned potential PET-MAD chose each cell's endings and arrangement. Our DFT code then relaxed all but the semiconductor's middle in r²SCAN (PAW, 480 eV). That build's own runs of the bulk crystals set its energies and levels against tables of the crystals' lattices, energies of formation and HSE06 band edges. A barrier joins r²SCAN's Fermi level to the bulk's HSE06 band edges through the electrostatic potential in that middle, with spin–orbit coupling in the valence edge. It is the named face's, and the interface energy is the mean of that face's and the opposite one's. The interface energy is against the bulk semiconductor and the strained contact, whose strain energy is the learned potential's, at the chemical potentials given, which are in the middle of any range that is left free, and against the pure element for any added atoms. That with no reservoir has each cell at the potentials that favour it least, of those that the two crystals allow with the difference between the two mixed elements held as given. A relaxation has settled once its forces are under 0.12 eV/Å and the next step promises under 0.03 eV, or once they are under 0.35 eV/Å and two steps have gained under 0.03 eV.", "check_against_measurements": {"summary": "This method failed its comparison with measurements on such contacts. Against published electron barriers of 13 contacts on GaN and AlN, it was 1.16 eV off (root mean square), though studies of n-type and p-type layers differ by more than that among themselves. Within one study, the difference between two contacts was 1.00 eV off, which is worse than the 0.42 eV of predicting none. AlGaN₂, BN, most compounds and interface energies are unchecked. That comparison came before the search was made to favour stoichiometric faces, and a rerun of most of its cases was still worse than predicting none. The calculated gaps of GaN and AlN are 3.15 and 5.61 eV, against a measured 3.43 (Liu et al., MRS Proceedings) and 6.02 (Physical Review B 82, 075208, 2010). So these values are this method's, and aren't known to be a real contact's.", "properties": {}}, "notes": ["across this face the ordered alloy is a stack of pure planes, and each face is tried with only three of its four endings, so which parent compound's layer the contact meets, and a surplus of up to a plane, needn't be a preference", "on this polar face the barrier is rough, as the potential's slope in the semiconductor's middle is followed in a straight line to the face", "the 4f electrons of Lu are held in the core, as for a trivalent atom", "every interface is clean and at 0 K; the search lets the outer 3 to 4 Å of each crystal mix, which for a reactive metal can take up most or all of the contact, as that may be only 11 Å thick", "the search is short and can miss the lowest arrangement, and the barriers have no image lowering or band bending", "the k-mesh is shifted to leave out the zone's centre, so states at a band's very edge aren't sampled; a negative barrier means that the Fermi level lies in the band, and its size is rough", "VASP supplied the band edges' small steps from the k-mesh to the true extrema, and the spin–orbit shift", "the two mixed elements' chemical potentials differ as the energies of formation of AlN and GaN do, or as nearly as the contact allows", "in choosing the cells, any more or less N than a stoichiometric face has was priced at whichever end of the semiconductor's range of chemical potentials favours it least", "AlGaN₂ is an ordered crystal, which stands for the alloy with equal parts", "the search could add or remove outer atoms, so the element that meets the contact needn't be the one that usually ends this face"], "caution": "Some of these results are doubtful; see the notes after them.", "electron_barrier_eV": 1.46, "hole_barrier_eV": 2.72, "hse06_band_gap_eV": 4.18, "interface_energy_J_per_m2": 0.18, "interface_energy_with_no_reservoir_J_per_m2": 1.0, "values_are": "means over the cells", "cells_without_a_result": 0, "barrier_standard_error_eV": 0.27, "barrier_standard_error_is": "from the 0.27 eV by which such a contact's cells usually scatter", "chemical_potentials_against_the_elements_eV": {"Al": -2.6, "Ga": -0.65, "N": -0.65, "Lu": -0.62, "Si": -1.04}, "cells": [{"contact_face": "(0001)", "contact_strains_percent": [1.5, 1.5], "area_angstrom2": 60.0, "formula": "Al28Ga28Lu26N63Si14", "electron_barrier_eV": 1.46, "hole_barrier_eV": 2.72, "interface_energy_J_per_m2": 0.18, "rough_electron_barrier_at_the_opposite_face_eV": 0.91, "depth_of_the_deepest_atom_whose_bonding_differs_from_the_bulks_angstrom": 5.2, "k_mesh": [4, 4, 1], "largest_force_eV_per_angstrom": 0.023, "relaxation_settled": true, "thickest_mixed_layer_angstrom": 2.1, "contact_atoms": 40, "contact_atoms_over_3.6_angstrom_from_the_semiconductors": 20, "structure_from_the_learned_potential": {"lattice_angstrom": [[6.291, 5.448, 0.0], [-7.864, 2.724, 0.0], [-1.41, -2.188, 36.921]], "species": ["Lu", "Si", "Si", "Lu", "Si", "Lu", "Lu", "Lu", "Lu", "N", "N", "N", "N", "Si", "N", "Si", "Lu", "N", "Lu", "Lu", "N", "Ga", "Ga", "N", "Ga", "N", "N", "N", "N", "Ga", "N", "Ga", "Ga", "Ga", "Al", "Al", "Al", "Al", "Al", "Al", "Al", "N", "N", "N", "N", "N", "N", "N", "Ga", "Ga", "Ga", "Ga", "Ga", "Ga", "Ga", "N", "N", "N", "N", "N", "N", "N", "Al", "Al", "Al", "Al", "Al", "Al", "Al", "N", "N", "N", "N", "N", "N", "N", "Ga", "Ga", "Ga", "Ga", "Ga", "Ga", "Ga", "N", "N", "N", "N", "N", "N", "N", "Al", "Al", "Al", "Al", "Al", "Al", "Al", "N", "N", "N", "N", "N", "N", "N", "Ga", "Ga", "Ga", "Ga", "Ga", "Ga", "Ga", "N", "N", "N", "N", "N", "N", "N", "Al", "Al", "Al", "Al", "Al", "Al", "Al", "N", "N", "N", "N", "N", "N", "N", "Lu", "Lu", "Lu", "Lu", "N", "Si", "Si", "Si", "Lu", "Lu", "Lu", "Lu", "Si", "Lu", "Lu", "Si", "Si", "Lu", "Lu", "Si", "Lu", "Lu", "Si", "Lu", "Si", "Lu", "Lu"], "cartesian_positions_angstrom": [[5.154, 6.532, -14.154], [2.464, 5.514, -14.66], [-1.714, 4.025, -14.274], [4.054, 3.12, -14.246], [1.742, 1.045, -13.906], [-0.314, 6.417, -13.822], [-0.738, 3.607, -11.779], [-4.09, 3.332, -11.58], [3.09, 5.37, -12.09], [-0.622, 6.203, -11.503], [1.327, 4.172, -11.085], [-1.381, 1.387, -11.82], [-2.407, 3.748, -10.082], [2.67, 3.141, -10.539], [2.129, 6.757, -10.627], [0.75, 5.747, -10.517], [-1.071, 8.536, -11.288], [-5.677, 4.196, -10.304], [-2.287, 5.967, -9.914], [-2.143, 1.555, -9.695], [0.11, 5.518, -8.918], [3.15, 3.703, -8.124], [-6.244, 3.789, -8.457], [-1.825, 8.403, -9.196], [0.023, 3.93, -7.659], [-2.996, 5.526, -7.417], [-4.758, 2.818, -7.477], [3.218, 5.51, -7.37], [-1.487, 2.671, -7.378], [-1.19, 6.453, -7.225], [1.565, 2.74, -7.396], [-1.032, 0.542, -7.424], [1.442, 6.332, -7.69], [-3.054, 3.678, -8.025], [-4.732, 2.764, -5.468], [-3.158, 5.448, -5.427], [-1.577, 2.721, -5.418], [0.039, 5.416, -5.307], [0.011, 0.003, -5.242], [1.588, 2.7, -5.454], [3.153, 5.446, -5.41], [-6.273, 3.637, -4.833], [3.144, 3.628, -4.876], [-3.152, 3.639, -4.899], [-1.585, 6.326, -4.789], [-1.597, 0.922, -4.802], [0.014, 3.586, -4.834], [1.6, 6.39, -4.864], [-6.291, 3.632, -2.846], [3.145, 3.632, -2.846], [-3.145, 3.632, -2.846], [-1.573, 6.356, -2.846], [-1.573, 0.908, -2.846], [0.0, 3.632, -2.846], [1.573, 6.356, -2.846], [-4.718, 2.724, -2.178], [-3.145, 5.448, -2.178], [-1.573, 2.724, -2.178], [0.0, 5.448, -2.178], [0.0, 0.0, -2.178], [1.573, 2.724, -2.178], [3.145, 5.448, -2.178], [-4.718, 2.724, -0.286], [-3.145, 5.448, -0.286], [-1.573, 2.724, -0.286], [0.0, 5.448, -0.286], [0.0, 0.0, -0.286], [1.573, 2.724, -0.286], [3.145, 5.448, -0.286], [-6.291, 3.632, 0.286], [3.145, 3.632, 0.286], [-3.145, 3.632, 0.286], [-1.573, 6.356, 0.286], [-1.573, 0.908, 0.286], [0.0, 3.632, 0.286], [1.573, 6.356, 0.286], [-6.291, 3.632, 2.252], [3.145, 3.632, 2.252], [-3.145, 3.632, 2.252], [-1.573, 6.356, 2.252], [-1.573, 0.908, 2.252], [0.0, 3.632, 2.252], [1.573, 6.356, 2.252], [-4.718, 2.724, 2.919], [-3.145, 5.448, 2.919], [-1.573, 2.724, 2.919], [0.0, 5.448, 2.919], [0.0, 0.0, 2.919], [1.573, 2.724, 2.919], [3.145, 5.448, 2.919], [-4.716, 2.722, 4.81], [-3.146, 5.444, 4.804], [-1.576, 2.732, 4.807], [0.002, 5.451, 4.806], [0.001, -0.003, 4.81], [1.578, 2.723, 4.815], [3.147, 5.452, 4.81], [-6.289, 3.624, 5.384], [3.157, 3.636, 5.389], [-3.152, 3.634, 5.41], [-1.578, 6.345, 5.392], [-1.57, 0.917, 5.38], [-0.002, 3.637, 5.38], [1.571, 6.355, 5.404], [-0.001, 3.646, 7.324], [-1.562, 0.935, 7.324], [-1.6, 6.322, 7.342], [-6.284, 3.608, 7.336], [3.178, 3.646, 7.342], [1.572, 6.361, 7.366], [-3.167, 3.641, 7.376], [1.584, 2.729, 7.927], [-1.587, 8.143, 7.972], [3.171, 5.471, 8.007], [-1.569, 2.751, 8.021], [-0.013, 5.451, 8.042], [-4.724, 2.714, 8.065], [-3.158, 5.44, 8.107], [1.641, 2.714, 9.761], [-1.576, 8.09, 9.823], [3.26, 5.52, 9.868], [-1.585, 2.794, 9.888], [-0.058, 5.456, 9.91], [-4.771, 2.712, 9.975], [-3.203, 5.428, 10.044], [-6.365, 3.654, 10.42], [3.085, 3.702, 10.521], [-1.472, 0.988, 10.528], [0.097, 3.597, 10.553], [1.598, 6.306, 10.56], [-3.177, 3.578, 10.626], [-1.602, 6.336, 10.63], [0.108, 1.673, 11.985], [1.67, 4.682, 12.019], [-3.179, 2.712, 12.742], [-1.719, 6.393, 12.931], [-2.54, 4.532, 13.872], [-5.954, 2.887, 13.913], [3.756, 5.288, 13.933], [-0.734, 3.884, 13.892], [-4.628, 5.284, 14.366], [1.188, 5.898, 15.167], [-0.44, 1.232, 15.212], [-1.905, 4.327, 16.36], [1.182, 3.278, 16.826], [-5.266, 3.508, 17.018], [3.838, 4.344, 17.011], [-1.2, 7.041, 16.932], [-3.034, 1.771, 16.959], [-0.522, 1.431, 18.386], [0.98, 5.763, 18.364], [3.608, 5.417, 19.884], [-3.245, 2.927, 19.872], [-2.097, 6.272, 19.903], [-0.502, 3.844, 20.182], [2.289, 2.904, 19.78], [-6.119, 2.832, 19.877], [-0.538, 1.185, 21.554], [0.977, 5.99, 21.528]]}, "structure_relaxed_in_r2scan": {"lattice_angstrom": [[6.291, 5.448, 0.0], [-7.864, 2.724, 0.0], [-1.383, -2.337, 36.985]], "species": ["Lu", "Si", "Si", "Lu", "Si", "Lu", "Lu", "Lu", "Lu", "N", "N", "N", "N", "Si", "N", "Si", "Lu", "N", "Lu", "Lu", "N", "Ga", "Ga", "N", "Ga", "N", "N", "N", "N", "Ga", "N", "Ga", "Ga", "Ga", "Al", "Al", "Al", "Al", "Al", "Al", "Al", "N", "N", "N", "N", "N", "N", "N", "Ga", "Ga", "Ga", "Ga", "Ga", "Ga", "Ga", "N", "N", "N", "N", "N", "N", "N", "Al", "Al", "Al", "Al", "Al", "Al", "Al", "N", "N", "N", "N", "N", "N", "N", "Ga", "Ga", "Ga", "Ga", "Ga", "Ga", "Ga", "N", "N", "N", "N", "N", "N", "N", "Al", "Al", "Al", "Al", "Al", "Al", "Al", "N", "N", "N", "N", "N", "N", "N", "Ga", "Ga", "Ga", "Ga", "Ga", "Ga", "Ga", "N", "N", "N", "N", "N", "N", "N", "Al", "Al", "Al", "Al", "Al", "Al", "Al", "N", "N", "N", "N", "N", "N", "N", "Lu", "Lu", "Lu", "Lu", "N", "Si", "Si", "Si", "Lu", "Lu", "Lu", "Lu", "Si", "Lu", "Lu", "Si", "Si", "Lu", "Lu", "Si", "Lu", "Lu", "Si", "Lu", "Si", "Lu", "Lu"], "cartesian_positions_angstrom": [[5.179, 6.664, -14.109], [2.473, 5.695, -14.465], [-1.73, 4.138, -14.239], [4.094, 3.308, -14.229], [1.791, 1.257, -13.843], [-0.37, 6.586, -13.782], [-0.586, 3.734, -11.829], [-3.951, 3.376, -11.537], [3.352, 5.408, -11.918], [-0.423, 6.306, -11.473], [1.472, 4.244, -11.07], [-1.293, 1.603, -11.741], [-2.302, 3.915, -10.107], [2.735, 3.158, -10.49], [2.3, 6.799, -10.308], [0.886, 5.777, -10.488], [-1.002, 8.633, -11.308], [-5.578, 4.216, -10.294], [-2.115, 6.059, -9.921], [-1.896, 1.789, -9.656], [0.241, 5.56, -8.89], [3.223, 3.744, -8.094], [-6.192, 3.838, -8.46], [-1.729, 8.499, -9.18], [0.105, 4.034, -7.542], [-2.889, 5.651, -7.432], [-4.652, 2.913, -7.512], [3.271, 5.569, -7.38], [-1.449, 2.729, -7.418], [-0.881, 6.548, -7.312], [1.626, 2.776, -7.38], [-0.986, 0.623, -7.387], [1.83, 6.578, -8.2], [-2.962, 3.831, -8.029], [-4.737, 2.741, -5.52], [-3.115, 5.483, -5.456], [-1.561, 2.724, -5.43], [0.023, 5.396, -5.303], [0.007, 0.014, -5.282], [1.604, 2.705, -5.445], [3.146, 5.474, -5.43], [-6.262, 3.635, -4.829], [3.162, 3.646, -4.873], [-3.146, 3.65, -4.907], [-1.582, 6.341, -4.752], [-1.614, 0.935, -4.752], [0.021, 3.567, -4.769], [1.584, 6.378, -4.85], [-6.291, 3.632, -2.846], [3.145, 3.632, -2.846], [-3.145, 3.632, -2.846], [-1.573, 6.356, -2.846], [-1.573, 0.908, -2.846], [0.0, 3.632, -2.846], [1.573, 6.356, -2.846], [-4.718, 2.724, -2.178], [-3.145, 5.448, -2.178], [-1.573, 2.724, -2.178], [0.0, 5.448, -2.178], [0.0, 0.0, -2.178], [1.573, 2.724, -2.178], [3.145, 5.448, -2.178], [-4.718, 2.724, -0.286], [-3.145, 5.448, -0.286], [-1.573, 2.724, -0.286], [0.0, 5.448, -0.286], [0.0, 0.0, -0.286], [1.573, 2.724, -0.286], [3.145, 5.448, -0.286], [-6.291, 3.632, 0.286], [3.145, 3.632, 0.286], [-3.145, 3.632, 0.286], [-1.573, 6.356, 0.286], [-1.573, 0.908, 0.286], [0.0, 3.632, 0.286], [1.573, 6.356, 0.286], [-6.291, 3.632, 2.252], [3.145, 3.632, 2.252], [-3.145, 3.632, 2.252], [-1.573, 6.356, 2.252], [-1.573, 0.908, 2.252], [0.0, 3.632, 2.252], [1.573, 6.356, 2.252], [-4.718, 2.724, 2.919], [-3.145, 5.448, 2.919], [-1.573, 2.724, 2.919], [0.0, 5.448, 2.919], [0.0, 0.0, 2.919], [1.573, 2.724, 2.919], [3.145, 5.448, 2.919], [-4.718, 2.72, 4.816], [-3.148, 5.443, 4.81], [-1.577, 2.732, 4.813], [0.0, 5.45, 4.812], [-0.0, -0.004, 4.816], [1.577, 2.722, 4.821], [3.146, 5.451, 4.816], [-6.289, 3.623, 5.378], [3.157, 3.637, 5.383], [-3.153, 3.633, 5.402], [-1.578, 6.344, 5.386], [-1.57, 0.918, 5.374], [-0.002, 3.638, 5.374], [1.57, 6.354, 5.398], [-0.001, 3.647, 7.329], [-1.563, 0.934, 7.328], [-1.599, 6.318, 7.348], [-6.283, 3.605, 7.341], [3.178, 3.644, 7.348], [1.57, 6.36, 7.372], [-3.17, 3.638, 7.38], [1.582, 2.725, 7.908], [-1.586, 8.142, 7.953], [3.169, 5.47, 7.991], [-1.569, 2.75, 8.003], [-0.01, 5.448, 8.033], [-4.725, 2.712, 8.057], [-3.157, 5.437, 8.088], [1.634, 2.709, 9.759], [-1.575, 8.094, 9.822], [3.254, 5.516, 9.872], [-1.586, 2.785, 9.888], [-0.051, 5.452, 9.928], [-4.775, 2.705, 9.995], [-3.205, 5.428, 10.052], [-6.371, 3.656, 10.401], [3.081, 3.698, 10.48], [-1.471, 0.98, 10.491], [0.101, 3.588, 10.528], [1.598, 6.297, 10.548], [-3.171, 3.574, 10.606], [-1.602, 6.34, 10.599], [0.084, 1.681, 11.983], [1.707, 4.648, 12.02], [-3.187, 2.766, 12.765], [-1.726, 6.418, 12.92], [-2.553, 4.596, 13.849], [-5.958, 2.948, 13.878], [3.758, 5.324, 13.897], [-0.712, 3.917, 13.89], [-4.585, 5.315, 14.424], [1.201, 5.891, 15.2], [-0.413, 1.305, 15.24], [-1.86, 4.367, 16.382], [1.184, 3.324, 16.842], [-5.244, 3.545, 17.038], [3.864, 4.387, 17.071], [-1.168, 7.115, 16.992], [-3.025, 1.793, 16.98], [-0.498, 1.537, 18.443], [0.993, 5.75, 18.417], [3.641, 5.476, 19.941], [-3.226, 2.955, 19.933], [-2.089, 6.302, 19.965], [-0.467, 3.88, 20.224], [2.303, 2.947, 19.908], [-6.109, 2.834, 19.891], [-0.487, 1.211, 21.612], [0.96, 6.033, 21.583]]}}], "notes_on_the_results": {"notes": ["in cell 1 the two interfaces together hold much more N than the semiconductor's formula gives, as the search could add and remove atoms; a real contact with less N to draw on could have another barrier", "in its cell the two crystals have mixed, so the interface isn't abrupt: the barrier there is that of the mixed layer found, and not of the contact's own crystal and face, and the interface energy includes the heat of that reaction, as far as this thin cell and short search let it go", "the search could add or remove atoms at the chemical potentials given, as if from a reservoir, and the interface energy includes what that gained; had the two crystals been their only source, with pure elements left over or the alloy's proportions shifted, the same cells would give 1.00 J/m², or less if those elements reacted in turn", "the bulk lattices, and any relaxation that isn't's, with its printed forces, are from older builds, which hold a lanthanide's 4f shell in the core by other PAW files: pslibrary's, with an added f projector"]}, "run_times": ["structure search with the learned potential PET-MAD (159 atoms): 535 s on 16 vCPUs (Intel Xeon).", "r²SCAN relaxation in our DFT code (159 atoms): 1,443 s on 16 vCPUs (Intel Xeon).", "r²SCAN single point of a contact's cell in our DFT code (159 atoms): 132 s on 16 vCPUs (AMD EPYC).", "r²SCAN single point of the bulk semiconductor in our DFT code (4 atoms): 4 s on 16 vCPUs (AMD EPYC).", "r²SCAN single points of the bulk references in our DFT code, 3 runs (2 to 16 atoms): 5 to 29 s each on 8 vCPUs (AMD EPYC, Intel Xeon).", "r²SCAN single points of the bulk references in our DFT code, 4 runs (1 to 4 atoms): 4 to 7 s each on 16 vCPUs (AMD EPYC)."]}